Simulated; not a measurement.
{"formula": "V2Si", "space_group": "Pnma", "property": "Bader charges", "method": {"name": "r²SCAN, with Bader's analysis of the density", "program": "our DFT code", "known_error": "In our tests on over 100 crystals, our DFT code's and VASP's mean charges of an element differed by 0.01 e in the median, and by about 0.3 e at most, in perchlorates, where our DFT code's match a calculation with all the electrons."}, "notes": ["A Bader charge is not an oxidation state: in a salt it's usually smaller, and in an alloy it also counts how the atoms share the space.", "Our own script averages the atoms' charges, and gives any maximum of the density on a bond between two like atoms of a non-metal or metalloid to those atoms.", "Electrons between the atoms, as in an electride, count as an atom's unless the density has a maximum there."], "structure": {"cell": {"a": 5.042, "b": 4.027, "c": 7.625}, "sites": [["V", "4c", 0.1257, 0.25, 0.2081], ["V", "4c", 0.141, 0.25, 0.5429], ["Si", "4c", 0.1621, 0.25, 0.8713]], "relaxed_in": "r²SCAN", "starting_structure": "a calculated one from the Open Quantum Materials Database"}, "values": {"mean_charges_e": {"V": 0.59, "Si": -1.19}, "mean_basin_volumes_Å3": {"V": 11.0, "Si": 16.8}}, "ground_state": {"method": "r²SCAN", "program": "our DFT code", "energy_above_hull_meV_per_atom": 98, "magnetic_order": "none"}, "run_times": {"this_property": ["Our DFT code, r²SCAN single point with Bader charges (12 atoms, 600 k-points): 13 s on 16 vCPUs (AMD EPYC)."]}}